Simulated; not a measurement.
{"formula": "NbPt2Cu", "space_group": "Pmmn", "property": "relaxed structure and formation energy", "method": {"name": "r²SCAN", "program": "our DFT code", "known_error": "On alloys and other crystals with few anions or none in our tests, it missed measured formation enthalpies by 0.05 eV per atom and volumes by 1.5% on average. Its competing phases and elements may have used any of our builds. Put on one zero, their energies agreed within 0.13 meV per atom in nine of ten, but about one magnetic run in fifty ended in another state."}, "notes": ["A learned potential took the relaxation's first steps, and DFT finished it. No distortion of lower symmetry was looked for, except any that an order of spins or orbitals brings, so the crystal may be unstable against one.", "The values with spin–orbit coupling rest on a further run, with no atom moved. All the others leave it out. In our tests on six compounds, our DFT code and VASP differed by 0.01 eV per atom on average in the coupling's effect on the formation energy.", "The hull is built from a list of measured and predicted phases of these elements, in the same method. Most of those were relaxed by a learned potential and then loosely by DFT, which in a few left the potential's cell as it was.", "In our tests the cohesive energies of 22 transition metals missed by 0.4 eV per atom on average, and a compound carries its elements' errors in proportion.", "The states at the Fermi level are averaged over about 0.1 eV.", "The formation energy is relative to bcc Nb, fcc Pt and fcc Cu.", "Our list of phases has no other structure of this formula, so none was compared."], "values": {"formation_energy_eV_per_atom": -0.605, "energy_above_hull_meV_per_atom": 0, "cohesive_energy_eV_per_atom": 6.03, "band_gap_eV": 0.0, "states_at_fermi_level_per_eV_per_atom": 0.42, "unenhanced_sommerfeld_coefficient_mJ_per_K2_per_mol_of_atoms": 1.0, "density_g_per_cm3": 15.27, "volume_Å3_per_atom": 14.87, "magnetic_order": "none", "formation_energy_with_spin_orbit_eV_per_atom": -0.593, "band_gap_with_spin_orbit_eV": 0.0, "states_at_fermi_level_with_spin_orbit_per_eV_per_atom": 0.4, "dimensions_of_bonding": 3, "is_polar": false, "nearest_neighbours_Å": {"Nb–Pt": 2.66, "Pt–Cu": 2.73}, "neighbours": {"Nb": "8 Pt (2 at 2.66, 4 at 2.76 and 2 at 2.84 Å) and 4 Cu (2 at 2.75 and 2 at 2.79 Å) [anticuboctahedron]", "Pt": "4 Nb (1 at 2.66, 2 at 2.76 and 1 at 2.84 Å), 4 Cu (1 at 2.73 and 3 at 2.75 Å) and 4 Pt (1 at 2.73, 1 at 2.76 and 2 at 2.85 Å) [anticuboctahedron]", "Cu": "8 Pt (2 at 2.73 and 6 at 2.75 Å) and 4 Nb (2 at 2.75 and 2 at 2.79 Å) [anticuboctahedron]"}, "shortest_distances_of_other_pairs_Å": {"Nb–Nb": 3.88, "Cu–Cu": 3.95}, "lowest_mixture_of_other_formulas": [{"formula": "NbPt2", "space_group": "Immm", "share_of_atoms": 0.75, "formation_energy_eV_per_atom": -0.77, "structure_is_from": "the Materials Project"}, {"formula": "Cu", "share_of_atoms": 0.25}], "energy_above_that_mixture_meV_per_atom": -27}, "structure": {"origin_choice": 2, "cell": {"a": 4.558, "b": 5.495, "c": 4.748}, "sites": [["Nb", "2a", 0.25, 0.25, 0.1594], ["Pt", "4e", 0.25, 0.5014, 0.6809], ["Cu", "2b", 0.25, 0.75, 0.1788]], "relaxed_in": "r²SCAN", "before_relaxation": {"source": "a calculated one from the Open Quantum Materials Database", "space_group": "Pmmn", "origin_choice": 2, "cell": {"a": 4.594, "b": 5.532, "c": 4.782}, "sites": [["Nb", "2a", 0.25, 0.25, 0.1594], ["Pt", "4e", 0.25, 0.502, 0.6796], ["Cu", "2b", 0.25, 0.75, 0.1767]]}}, "notes_on_the_results": {"notes": ["The relaxed crystal is itself among the listed phases, one from OQMD.", "No lower state came from starting with parallel or opposed spins."]}, "run_times": {"relaxation_and_ground_state": ["The learned potential PET-MAD, first guess at the structure, which DFT may not use (8 atoms): 20 s on 4 vCPUs (AMD EPYC).", "Our DFT code, r²SCAN single point, 7 runs (8 atoms): from 11 s (72 k-points, spin-polarised) to 24 s (256 k-points, spin-polarised, light settings) on 4 vCPUs (AMD EPYC), summing to 2.1 min.", "Our DFT code, r²SCAN single point, 4 runs (16 atoms, 128 k-points, spin-polarised, light settings): 13 to 19 s each on 16 vCPUs (AMD EPYC), summing to 62 s.", "Our DFT code, r²SCAN relaxation, 2 runs (8 atoms): 11 s (300 k-points, 6 steps) and 12 s (784 k-points, 4 steps) on 16 vCPUs (AMD EPYC).", "Our DFT code, r²SCAN single point with band energies (8 atoms, 360 k-points, bands at 308 k-points): 9 s on 16 vCPUs (AMD EPYC).", "Our DFT code, r²SCAN single point with density of states (8 atoms, 192 k-points, 1,536-point k-mesh for the density of states): 13 s on 16 vCPUs (AMD EPYC).", "Our DFT code, r²SCAN+SOC single point with density of states (8 atoms, 192 k-points, 1,536-point k-mesh for the density of states): 29 s on 16 vCPUs (AMD EPYC).", "Together these used 46 vCPU-minutes."]}}